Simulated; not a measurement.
{"formula": "La2Au4Al3Sn", "space_group": "P-4m2", "property": "Mössbauer parameters", "of": {"nucleus": "119Sn"}, "method": {"name": "r²SCAN", "program": "dft", "known_error": "In our tests its isomer shifts missed 27 measured ones by 0.12 mm/s on average, and its splittings were typically a quarter off, and too large for tin(II)."}, "notes": ["The parameters are for atoms at rest. Velocities are for the γ ray of 23.87 keV. The splitting has the sign of eQVzz, for the excited level's tabulated quadrupole moment Q of −132 mb (Stone, IAEA, INDC(NDS)-0833, 2021).", "The isomer shift is against CaSnO₃ or SnO₂, from the density at the nucleus by a straight line that is fitted to the measured shifts of 27 sites. How well it ranks similar crystals hasn't been tested.", "Spin–orbit coupling is left out, which can move the gradients at and beside Au and Sn. In our tests it moved some heavy elements' by next to nothing, and Bi's in Bi₂Se₃ by over half."], "values": {"sites": {"Sn": {"isomer_shift_mm_per_s": 1.68, "quadrupole_splitting_mm_per_s": 0.72, "Vzz_1e21_V_per_m2": -8.64, "asymmetry": 0, "Vzz_axis": "along c"}}}, "structure": {"cell": {"a": 4.473, "c": 10.803}, "sites": [["La", "2g", 0, 0.5, 0.2411], ["Au", "1a", 0, 0, 0], ["Au", "1b", 0.5, 0.5, 0], ["Au", "2g", 0, 0.5, 0.6443], ["Al", "1c", 0.5, 0.5, 0.5], ["Al", "2g", 0, 0.5, 0.8778], ["Sn", "1d", 0, 0, 0.5]], "relaxed_in": "r²SCAN", "starting_structure": "a calculated one from the Alexandria database"}, "ground_state": {"method": "r²SCAN", "program": "dft", "energy_above_hull_meV_per_atom": 19, "magnetic_order": "none"}, "notes_on_the_results": {"notes": ["By Löwdin's projections, Sn's valence shell holds 1.38 s and 2.96 p electrons, of which the p orbital along the axis of Vzz holds 1.08 electrons, and the two across it 0.94 each on average. These counts move charge from anions to cations, so they compare only between sites with like neighbours, and to about 0.03 electron. In our tests an imbalance of under 0.2 electron followed the gradient poorly. In a few test crystals an s electron was worth about +3.6 mm/s of shift, and a p electron −0.4."]}, "run_times": {"this_property": ["r²SCAN single point with electric field gradients (10 atoms, 1,960 k-points): 25 s on 16 vCPUs (AMD EPYC).", "r²SCAN single point with electric field gradients (10 atoms, 800 k-points): 45 s on 4 vCPUs (AMD EPYC).", "r²SCAN single point (10 atoms, 384 k-points): 35 s on 4 vCPUs (AMD EPYC).", "Together these used 12 vCPU-minutes."]}}